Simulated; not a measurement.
{"property": "capture of carriers at a defect's level", "host": "α-Al₂O₃", "formula": "Al2O3", "space_group": "R-3c", "defect": "Se on a site of O", "symbol": "Se_O", "level": "(+5/+4)", "series": ["Capture at the levels of Se_O in α-Al₂O₃", "Capture at the (+5/+4) level of Se_O in α-Al₂O₃, alone and with a neighbouring defect", "Capture at the (+5/+4) level of defects on a site of O in α-Al₂O₃", "Capture at the (+5/+4) level of Se on an anion's site, in several hosts"], "method": "Every value is calculated by DFT, and not measured, in our plane-wave PAW DFT code. Each is under its method's name: the screened hybrid HSE06; DD-r²SCAN, which is r²SCAN with a share of 1/ε∞ = 0.322 of unscreened exact exchange; the middle-range hybrid HISS; or plain r²SCAN, whose gap is too narrow. The cell has 190 sites, on r²SCAN's lattice, with one mean-value k-point and smooth cutoffs centred on 510 eV (HSE06 and HISS) and 540 eV (DD-r²SCAN and r²SCAN). Each charge's start came from a search of many sites, shapes and spins in r²SCAN and HSE06. HSE06 relaxed those starts. To find two states that a downhill path joins, one charge's structure is then given the other charge and relaxed. Each method relaxed both states at those spins, and followed each along the line through the minima, with closed shells kept unpolarised. Lower electronic states were searched for at both minima's structures, and not at the other points. The points take a looser SCF tolerance than the default, which moved a test's energy by under 0.2 meV. Where the carrier leaves its orbital on the defect, the difference of the two curves is extended as a straight line. Levels have Kumagai and Oba's correction (Phys. Rev. B 89, 195205), and count from that method's own band edges. The ions beyond the cell are added, as a second vibration that a point charge displaces, to the relaxation energies, Huang–Rhys factors, light, barriers and cross-sections. Cross-sections follow Alkauskas, Yan and Van de Walle (Phys. Rev. B 90, 075202), on each method's anharmonic curves. All take HSE06's electron–phonon coupling with the bands within 26 meV of the edge, uncorrected for the cell's charge, and a point charge's Sommerfeld factor at HSE06's harmonic mean mass. That analysis is by our own code. There is no spin–orbit coupling, dispersion term, vibrational entropy or narrowing of the gap by vibrations.", "lab_check": {"result": "This kind missed most of the marks that were set before it was compared with measurements. Only its levels passed. The figures are HSE06's, mostly for Si, Ge and GaN, and no gate oxide or silicon nitride was checked.", "levels": "Passed in HSE06 and DD-r²SCAN, and missed in the other two. 55 of 57 were found, and missed by 0.13 eV on average (10% of the gap), and by up to 0.67. DD-r²SCAN's missed by 0.13, HISS's by 0.18 and r²SCAN's by 0.28. Differences within a host missed by 0.14 eV, which is 90% of their mean size, though those over 0.2 eV had the right sign in 93% of pairs. The only three in oxides (Ga₂O₃ and ZnO) were all about 0.4 eV too shallow (34 to 71% of their depth). HSE06's gaps of GaN and AlN are 8% too narrow, and the other hybrids' 5 to 16% too wide. Oxides' gaps may be further off.", "relaxation_energies": "Missed. 20 were too large by 0.17 eV on average (53% of the measured mean), as an offset and not a factor, and the other hybrids' were larger still. In GaN about 0.07 eV of that comes from how the measured ones are defined. Changes within a host were good to 28%, and those over 0.1 eV had the right sign in 96% of pairs. Ten phonon energies were 37% too low, largely as they leave out the ions beyond the cell.", "light": "Missed. All 16 energies were too low, by 0.45 eV on average (17%; DD-r²SCAN's missed by 12% and HISS's by 11%) and by up to 1.3 in ZnO, though changes over 0.2 eV within a host all had the right sign. Ten widths in GaN were within 11% on average, but their order was unreliable.", "cross_sections": "Missed badly. 30 of 44 got a value. The 16 that release under three times their relaxation energy were off by a median factor of 10, and by up to 10⁵. The other 14 were off by a median factor of about 6,000, and by up to 10¹⁰ or more, nearly all too low, as were all 7 at attractive centres.", "barriers": "Missed. The cross-sections' own had a value for only 11, which missed by 0.02 eV on average, or as much as their size. Of the 16 classical barriers on the curves, 8 were under 0.1 eV, and the rest were 0.12 to 2.3 eV. So a high barrier or a small cross-section here doesn't show that the real capture is slow."}, "known_error": "A random sample, of 69 levels of 25 defects, was repeated in HSE06 in a cell about twice as large, at one k-point. In gaps over 2 eV the levels moved by 0.3% of the gap on average, the relaxation energies by 1.5% of their mean and the barriers by 5% of theirs. In narrower gaps those were 1.3%, 7% and 27%, the last mostly in a few cases. Cross-sections typically moved under twofold, but at worst by over 10⁵ (in Ge). By the later, fuller set of those repeats, about one in nine distances between the minima, and one in seven Huang–Rhys factors, moved by 10% or more. Searching 26 crossings in all coordinates changed their barriers by about 20% of their mean, and lowered 5 by over 0.1 eV. In a small cell, VASP's HSE06 repeated 172 sums of the two relaxation energies to 0.3% of their mean in the wider gaps, and to 0.5% in the narrower. In one more it ended in another electronic state, and was 55% higher. A barrier that rests on an extended curve is rough. Searching 47 defects again, with three times the random moves, found a state that was over 0.1 eV lower at 5 of their 154 stable charges (3%), all in oxides.", "definitions": "Q is the mass-weighted distance along the straight line from the higher charge's minimum (x = 0) to the lower's (x = 1). A charge's relaxation energy is its energy at the other's structure above its own minimum. Its phonon energy is from the cell's curvature along Q about that minimum, and its Huang–Rhys factor counts the phonons in its relaxation. A barrier on the curves is the least classical energy at which the two states meet, with the carrier at its band's edge. Tunnelling or a crossing off the line can make a real activation energy far lower, and a repulsive centre's field adds to it. Marcus's is (released − λ)²/4λ, for the mean relaxation energy λ, where the two are within twofold. A capture is inverted if it releases more than the final charge's relaxation energy. Light's energies are vertical ones, between the level and that band's edge. They're given where they lie in the gap and both charges keep the carrier on the defect, and don't show that it glows. A width is at half height, for a Gaussian. It takes one vibration along the line for all those in the cell, and so is narrower than they would give wherever soft and stiff ones both take part. A cross-section is for direct capture by many phonons alone, into one final structure, and is the coefficient over √(3kT/m), with the density-of-states mass. It leaves out capture through excited or hydrogen-like states, other vibrations, Auger capture and light, so a real one can be far larger. The carrier is taken to be in its band, though many oxides trap holes by themselves. A host's atom between the sites, with an empty site beside it, has sometimes just swung aside by about 1 Å, with its bonds whole. A small v is a vacancy.", "notes_with_values_in_HSE06_unless_they_name_another_method": ["Some of these results are doubtful; see the notes after them."], "band_gap_eV": {"HSE06": 8.11, "DD-r²SCAN": 10.15, "HISS": 9.45, "r²SCAN": 7.15}, "level_above_valence_band_eV": {"HSE06": 1.08, "DD-r²SCAN": 2.08, "HISS": 1.61, "r²SCAN": 0.37}, "distance_between_the_minima_u½Å": {"HSE06": 2.49, "DD-r²SCAN": 2.68, "HISS": 2.7, "r²SCAN": 2.46}, "longest_move_of_an_atom_Å": {"HSE06": 0.23, "DD-r²SCAN": 0.25, "HISS": 0.25, "r²SCAN": 0.23}, "part_of_each_relaxation_energy_from_ions_beyond_the_cell_eV": 0.39, "states": [{"charge": 5, "net_spin_μB": 1, "structure_in_HSE06": "One Al lies between the sites, with 6 O at 1.81 to 2.03 Å. One Al lies between the sites, with 6 O at 1.81 to 2.02 Å and 1 Se at 2.83 Å. One Se lies between the sites, with 2 O at 1.69 Å and 1 Al at 2.83 Å. A 6-fold site of Al is empty, 1.54 Å from the Al, 4.20 Å from the Al and 1.39 Å from the Se. A 4-fold site of O is empty, 3.21 Å from the Al, 3.22 Å from the Al and 1.24 Å from the Se. A 6-fold site of Al is empty, 4.19 Å from the Al, 1.55 Å from the Al and 1.29 Å from the Se.", "relaxation_energy_eV": {"HSE06": 1.29, "DD-r²SCAN": 1.41, "HISS": 1.42, "r²SCAN": 1.18}, "phonon_energy_meV": {"HSE06": 33, "DD-r²SCAN": 33, "HISS": 32, "r²SCAN": 32}, "Huang_Rhys_factor": {"HSE06": 31.0, "DD-r²SCAN": 35.0, "HISS": 35.0, "r²SCAN": 29.0}}, {"charge": 4, "net_spin_μB": 0, "structure_in_HSE06": "One Al lies between the sites, with 6 O at 1.79 to 2.08 Å. One Al lies between the sites, with 6 O at 1.81 to 2.14 Å and 1 Se at 2.47 Å. One Se lies between the sites, with 2 O at 1.74 Å and 2 Al at 2.47 to 2.87 Å. A 6-fold site of Al is empty, 1.49 Å from the Al, 4.06 Å from the Al and 1.62 Å from the Se. A 4-fold site of O is empty, 3.17 Å from the Al, 3.10 Å from the Al and 1.25 Å from the Se. A 6-fold site of Al is empty, 4.14 Å from the Al, 1.41 Å from the Al and 1.07 Å from the Se.", "relaxation_energy_eV": {"HSE06": 1.31, "DD-r²SCAN": 1.37, "HISS": 1.38, "r²SCAN": 1.26}, "phonon_energy_meV": {"HSE06": 41, "DD-r²SCAN": 41, "HISS": 41, "r²SCAN": 41}, "Huang_Rhys_factor": {"HSE06": 26.0, "DD-r²SCAN": 28.0, "HISS": 28.0, "r²SCAN": 25.0}}], "electron_capture": {"reaction": "Se_O(+5) + e⁻ → Se_O(+4)", "centre": "attractive", "energy_released_eV": {"HSE06": 7.04, "DD-r²SCAN": 8.07, "HISS": 7.83, "r²SCAN": 6.78}, "barrier_rests_on_an_extended_curve_in": "HSE06, DD-r²SCAN, HISS and r²SCAN", "barrier_on_the_curves_eV": {"HSE06": "over 2.5", "DD-r²SCAN": "over 2.5", "HISS": "over 2.5", "r²SCAN": "over 2.5"}, "Marcus's_barrier_eV": {"HSE06": "over 2.5", "DD-r²SCAN": "over 2.5", "HISS": "over 2.5", "r²SCAN": "over 2.5"}, "emitted_light_eV": {"HSE06": 5.73, "DD-r²SCAN": 6.7, "HISS": 6.45, "r²SCAN": 5.52}, "its_width_at_0_K_eV": {"HSE06": 0.61, "DD-r²SCAN": 0.6, "HISS": 0.6, "r²SCAN": 0.6}, "absorbed_light_that_frees_the_carrier_eV": {"DD-r²SCAN": 9.48, "HISS": 9.25}, "doubts_on_the_cross_section": "In HSE06 the capture releases over three times its relaxation energy, where one vibration gives far too little, and other routes usually take over. An attractive centre often captures much faster through its hydrogen-like states.", "direct_multiphonon_cross_section_at_300_K_cm²": {"HSE06": "under 1e-24", "DD-r²SCAN": "under 1e-24", "HISS": "under 1e-24", "r²SCAN": "under 1e-24"}, "in_HSE06": {"coupling_eV_per_u½Å": 0.17, "coupling_taken_at": "Se_O(+4)", "Sommerfeld_factor_at_300_K": 50.0}}, "hole_capture": {"reaction": "Se_O(+4) + h⁺ → Se_O(+5)", "centre": "repulsive", "energy_released_eV": {"HSE06": 1.08, "DD-r²SCAN": 2.08, "HISS": 1.61, "r²SCAN": 0.37}, "barrier_on_the_curves_eV": {"HSE06": 0.01, "DD-r²SCAN": 0.09, "HISS": 0.01}, "Marcus's_barrier_eV": {"HSE06": 0.01, "DD-r²SCAN": 0.08, "HISS": 0.01, "r²SCAN": 0.15}, "emitted_light_eV": {"DD-r²SCAN": 0.67, "HISS": 0.2}, "absorbed_light_that_frees_the_carrier_eV": {"HSE06": 2.39, "DD-r²SCAN": 3.45, "HISS": 3.0, "r²SCAN": 1.63}, "doubts_on_the_cross_section": "The coupling along the line is very weak, as it is where symmetry forbids it, so other vibrations, or a band just past the edge, may carry the capture. A point charge overstates the repulsion of so heavy or weakly screened a carrier.", "direct_multiphonon_cross_section_at_300_K_cm²": {"HSE06": "under 1e-24", "DD-r²SCAN": "under 1e-24", "HISS": "under 1e-24", "r²SCAN": "under 1e-24"}, "in_HSE06": {"coupling_eV_per_u½Å": 0.0025, "coupling_taken_at": "Se_O(+5)", "Sommerfeld_factor_at_300_K": 6.4e-10}}, "agreement_between_methods": {"the_level_lies": {"in the gap's lower half": "HSE06, DD-r²SCAN, HISS and r²SCAN"}, "the_lower_barrier_on_the_curves_is": {"the hole's": "HSE06, DD-r²SCAN, HISS and r²SCAN"}, "the_electron's_capture_is": {"inverted": "HSE06, DD-r²SCAN, HISS and r²SCAN"}, "the_hole's_capture_is": {"not inverted": "HSE06 and r²SCAN", "inverted": "DD-r²SCAN and HISS"}, "range_of_λ_among_the_hybrids_as_percent_of_its_mean": 7}, "atoms_in_HSE06": {"orbital_that_takes_the_carrier": "By Löwdin's projections at x = 0.5 and one k-point, which can make like atoms differ, it has 55% on Se1 (mostly p), 10% on O2 (mostly p) and 8% on O1 (mostly p), and 0% on the half of the atoms that is furthest from the defect.", "bonds_and_near_distances_that_change_most_Å_from_+5_to_+4": ["Al1–Se1 2.829 → 2.467", "Al2–Se1 2.920 → 3.110", "Al1–O11 2.020 → 2.143", "Al1–O9 2.011 → 2.113", "Al3–O6 2.028 → 1.928", "Al1–O12 2.024 → 2.110"], "columns": "atom | place at x = 0, in Å from the defect's middle | move to x = 1, in Å | moments at x = 0 and 1, in μB | Bader charges likewise", "nearest_atoms": ["Al1 | -0.28 -0.01 2.86 | 0.01 0.00 -0.14 | 0.02 0.00 | 2.57 2.57", "Se1 | -0.06 0.00 0.04 | 0.02 0.00 0.23 | 0.52 0.00 | 1.53 0.94", "Al2 | -0.28 0.01 -2.87 | 0.00 0.00 0.04 | 0.01 0.00 | 2.58 2.58", "O1 | -1.09 -1.33 -0.05 | -0.01 0.00 -0.06 | 0.10 0.00 | -1.30 -1.36", "O2 | -1.08 1.34 0.01 | 0.05 0.06 -0.07 | 0.10 0.00 | -1.30 -1.37", "O3 | -1.96 0.09 -2.21 | -0.01 0.01 -0.02 | 0.00 0.00 | -1.71 -1.72", "O4 | -1.96 -0.09 2.19 | -0.05 -0.01 0.03 | 0.01 0.00 | -1.71 -1.72", "O5 | 0.49 -1.48 -2.19 | -0.01 -0.02 -0.04 | 0.03 0.00 | -1.70 -1.72", "O6 | 0.49 1.48 2.17 | 0.01 0.09 0.07 | 0.04 0.00 | -1.69 -1.71", "O7 | 0.66 1.43 -2.21 | 0.00 0.01 -0.03 | 0.04 0.00 | -1.70 -1.73", "O8 | 0.66 -1.43 2.19 | 0.05 -0.07 0.05 | 0.04 0.00 | -1.70 -1.71", "O9 | -0.97 -1.35 4.20 | 0.00 -0.02 -0.01 | 0.00 0.00 | -1.73 -1.73", "O10 | -0.97 1.34 -4.22 | 0.00 0.01 -0.02 | 0.00 0.00 | -1.73 -1.73", "O11 | -1.08 1.27 4.20 | -0.02 0.02 0.01 | 0.00 0.00 | -1.73 -1.73", "O12 | 1.24 0.06 4.20 | 0.01 0.01 -0.01 | 0.00 0.00 | -1.73 -1.73", "Al3 | -0.24 2.82 3.51 | 0.01 0.00 0.00 | 0.00 0.00 | 2.59 2.59"]}, "curves_in_HSE06": {"columns": "x | Q in u½Å | the cell's energy in eV above its own minimum, of Se_O(+5) | of Se_O(+4). Brackets mark a point that the curve leaves out, as one charge's electrons are changing their state there or before it, and a dash one that wasn't obtained.", "points": ["-1.73 | -4.29 | 2.631 | (5.042)", "-1.31 | -3.25 | 1.429 | 3.626", "-0.87 | -2.18 | 0.612 | 2.524", "-0.41 | -1.03 | 0.134 | 1.606", "0.00 | 0.00 | 0.000 | 0.917", "0.25 | 0.62 | 0.051 | 0.561", "0.50 | 1.24 | 0.208 | 0.271", "0.75 | 1.87 | 0.484 | 0.073", "1.00 | 2.49 | 0.892 | 0.000", "1.35 | 3.37 | 1.718 | 0.175", "1.64 | 4.09 | 2.638 | 0.629", "1.93 | 4.80 | (3.724) | 1.430", "2.21 | 5.50 | – | 2.637"]}, "host_crystal": {"primitive_cell_Å": ["-4.7596 0.0000 0.0000", "2.3798 -4.1219 0.0000", "-2.3798 1.3740 4.3321"], "supercell_matrix": [[-2, -3, -1], [0, 2, -1], [3, 0, -1]], "nearest_image_Å": 12.7, "means_over_directions_in_r²SCAN": {"optical_permittivity": 3.1, "static_permittivity": 10.1, "mean_longitudinal_optical_phonon_meV": 108}, "masses_of_one_band_and_valley_in_HSE06": {"electron": {"density_of_states": 0.38, "harmonic_mean": 0.38}, "hole": {"density_of_states": 2.1, "harmonic_mean": 0.9}}}, "notes_on_the_results": {"notes_with_values_in_HSE06_unless_they_name_another_method": ["In Se_O(+5), Se has left its site.", "In Se_O(+4), Se has left its site.", "In HSE06, DD-r²SCAN, HISS and r²SCAN the charge correction of Se_O(+5) is large or fits poorly, so the level is less sure.", "In HSE06, DD-r²SCAN, HISS and r²SCAN the charge correction of Se_O(+4) is large or fits poorly, so the level is less sure."]}, "run_times": ["HSE06 relaxation and search for lower electronic states in our DFT code, 3 runs (190 atoms): 19 to 22 s each on one H100.", "HSE06 in our DFT code: both charges' relaxations, the points of both curves, and the searches for lower electronic states (190 atoms): 143 s on one H100.", "HSE06 relaxation of the perfect supercell, and band edges in the primitive cell, in our DFT code (190 atoms): 22 s on one H200.", "HSE06 electron–phonon couplings with the band edges in our DFT code (190 atoms): 121 s on one H100.", "DD-r²SCAN in our DFT code: both charges' relaxations, the points of both curves, and the searches for lower electronic states (190 atoms): 192 s on one H100.", "DD-r²SCAN relaxation of the perfect supercell, and band edges in the primitive cell, in our DFT code (190 atoms): 14 s on one H200.", "HISS in our DFT code: both charges' relaxations, the points of both curves, and the searches for lower electronic states (190 atoms): 203 s on one H100.", "HISS relaxation of the perfect supercell, and band edges in the primitive cell, in our DFT code (190 atoms): 28 s on one H200.", "r²SCAN in our DFT code: both charges' relaxations, the points of both curves, and the searches for lower electronic states (190 atoms): 719 s on 32 vCPUs (AMD EPYC 9755).", "r²SCAN relaxation of the perfect supercell, and band edges in the primitive cell, in our DFT code (190 atoms): 12 s on 32 vCPUs (AMD EPYC)."]}